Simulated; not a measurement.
{"formula": "CaMg2", "space_group": "Fd-3m", "property": "plasma frequency and Fermi velocity", "method": {"name": "r²SCAN", "program": "The DFT code and BoltzTraP2 26.3.1", "known_error": "In our tests on 28 metals, its plasma frequencies missed the measured ones by 13% in the median and were mostly too high, most of all in the magnets Fe and FeSn, at 1.7 and 2.6 times the measured."}, "notes": ["BoltzTraP2 interpolated the bands from 680 irreducible k-points. The sums over the Fermi surface are at 300 K, without spin–orbit coupling. The plasma frequency is Drude's, unscreened. All electrons are taken to have one mean free path λ, which isn't calculated. Correlations that make electrons heavier are left out."], "structure": {"origin_choice": 2, "cell": {"a": 8.791}, "sites": [["Ca", "8a", 0.125, 0.125, 0.125], ["Mg", "16d", 0.5, 0.5, 0.5]], "relaxed_in": "r²SCAN", "starting_structure": "a calculated one from the Materials Project"}, "values": {"plasma_frequency_eV": 5.11, "rms_fermi_velocity_1e5_m_per_s": 6.54, "resistivity_times_mean_free_path_1e-16_ohm_m2": 13.6}, "ground_state": {"method": "r²SCAN", "program": "dft", "energy_above_hull_meV_per_atom": 0, "magnetic_order": "none"}, "notes_on_the_results": {"notes": ["On their own k-mesh, these sums have 0.66 states per eV and atom at the Fermi level."]}, "run_times": {"this_property": ["r²SCAN single point with band energies, 3 runs (6 atoms, 7×7×7 k-mesh): from 7 s (bands at 22 k-points) to 9 s (bands at 120 k-points) on 4 vCPUs, summing to 24 s.", "r²SCAN single point with band energies, 6 runs (6 atoms, 7×7×7 k-mesh): from 7 s (bands at 320 k-points) to 10 s (bands at 680 k-points) on 16 vCPUs (AMD EPYC), summing to 47 s.", "BoltzTraP2, band interpolation and Boltzmann transport, 5 runs (6 atoms, 6 bands): from 11 s (22 irreducible k-points) to 15 s (680 irreducible k-points) on 4 vCPUs (AMD EPYC), summing to 62 s.", "Together these used 18 vCPU-minutes."]}}